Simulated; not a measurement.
{"formula": "Y3Fe5O12", "space_group": "Ia-3d", "property": "the electronic and static permittivities, Born charges and optical vibrations at Γ", "method": {"name": "the dielectric response, starting from the crystal as relaxed in HSE06+D3", "program": "our DFT code", "run_in": "HSE06+D3", "as_run": ["Our DFT code calculated the response to a field and the vibrations at Γ by perturbation theory in HSE06+D3, for the relaxed crystal, in its magnetic order. The force constants come from a coarser k-mesh than usual, on which soft polar vibrations come out too soft."], "by_quantity": ["birefringence: HSE06+D3, of the electrons alone, at long wavelengths; in size", "refractive index: HSE06+D3, of the electrons alone, at long wavelengths"], "in_general": "Perturbation theory gives the electronic permittivity and Born charges, without dispersion corrections. Where it can't take the ground state's functional, the crystal is relaxed in another. Harmonic vibrations give the ions' part. Against measurements, r²SCAN's electronic permittivity was typically 5% off (HSE06's 2%), at worst 31% high or 66% low, and the top frequency 3%. Across 120 crystals, r²SCAN's static permittivity was typically 4% off below 20, and 21% above. Our DFT code gives the electrons' response and force constants. A repeat uses VASP. Our own scripts take slopes where VASP gives only forces or Berry phases, impose symmetry and sum rules, find the modes, and apply Gonze and Lee's formulas."}, "notes": ["Our DFT code calculated the response to a field and the vibrations at Γ by perturbation theory in HSE06+D3, for the relaxed crystal, in its magnetic order. The force constants come from a coarser k-mesh than usual, on which soft polar vibrations come out too soft."], "structure": {"cell": {"a": 12.287}, "sites": [["Y", "24c", 0.125, 0, 0.25], ["Fe", "16a", 0, 0, 0], ["Fe", "24d", 0.375, 0, 0.25], ["O", "96h", 0.0271, 0.0571, 0.6506]], "relaxed_in": "HSE06+D3", "starting_structure": "a measured one from the Crystallography Open Database"}, "values": {"electronic_permittivity": 4.62, "static_permittivity": 15.7, "refractive_index": 2.149, "birefringence": 0, "lowest_optical_vibration_at_Γ_in_cm⁻¹": 101, "highest_vibration_at_Γ_without_the_longitudinal_shift_in_cm⁻¹": 758, "highest_vibration_at_Γ_with_the_longitudinal_shift_in_cm⁻¹": 758}, "notes_on_the_results": {"notes": ["Electronic permittivity ε∞, with the ions held: 4.62. Well below the gap and above the vibrations, the mean gives a refractive index of 2.149.", "Born charges in e, as means over directions: Y +3.87, Fe1 +4.04, Fe2 +2.92 (principal values +2.61, +2.61 and +3.53), O −2.37 (principal values −3.14, −2.05 and −1.92).", "Static permittivity, with the ions free and the cell held: 15.7. Of the 11.1 that the ions add to the mean, 3.36 comes from the vibration at 312 cm⁻¹ (kinetic energy 50% O, 32% Fe and 18% Y), 1.37 from that at 332 cm⁻¹ (78% O and 21% Fe) and 1.11 from that at 231 cm⁻¹ (36% O, 35% Fe and 29% Y). The lowest vibration that adds 0.1 or more is at 109 cm⁻¹ (70% Fe and 23% O), and adds 0.47. The polar vibrations' mean frequency, weighted by what each adds and taken over inverse squares, is 243 cm⁻¹.", "Optical vibrations at Γ, without the longitudinal shift, run from 101 to 758 cm⁻¹, and number 237. The lowest one's kinetic energy is 65% Y, 21% Fe and 14% O, and the highest one's 86% O and 13% Fe. With the field that a long polar wave brings, the polar vibrations reach 730 cm⁻¹ at most, so the highest frequency is still the 758 of one that isn't polar."]}, "run_times": {"this_calculation": ["Our DFT code, HSE06+D3 DFPT Γ-point phonons with their ground state (80 atoms, 2×2×2 k-mesh, spin-polarised): 2.3 h on 32 vCPUs (AMD EPYC).", "Our DFT code, HSE06 single point (80 atoms, 2×2×2 k-mesh, spin-polarised): 30 min on 16 vCPUs (AMD EPYC).", "Our DFT code, HSE06 DFPT permittivity and Born charges with their ground state (80 atoms, 2×2×2 k-mesh, spin-polarised): 2.0 h on 32 vCPUs (Intel Xeon).", "Together these used 146 vCPU-hours."]}}